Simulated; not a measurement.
{"formula": "ScVMn4", "space_group": "R3m", "property": "magnetic ground state among collinear orders", "method": {"name": "r²SCAN", "program": "dft", "known_error": "On metals of V to Ni other than oxides and halides in our tests, it told rightly whether a magnet has a net moment or is an antiferromagnet in 82 of 96, made strong magnets' net moments 14% too large on average, and gave moments to 13 of 22 that have no magnetic order. Its competing phases and elements may have used any of our builds. Put on one zero, their energies agreed within 0.13 meV per atom in nine of ten, but about one magnetic run in fifty ended in another state."}, "notes": ["The moments are spins alone, and a site's is that within a sphere whose radius is about 0.4 of its atom's shortest bond.", "A label such as Mn2 counts that element's sites, in the structure's order.", "The polarisation is averaged over about 0.1 eV.", "Moments that are too large can reverse the polarisation's sign, as they do in iron.", "In our tests r²SCAN made most magnetic metals' net moments too large, a few by over half. A weak moment can be several times too large, and even a large one may not be real.", "r²SCAN's large moments on Mn made several metals' volumes over 5% too large in our tests."], "caution": "Some of these results are doubtful; see the notes after them.", "structure": {"cell": {"a": 5.2, "c": 11.874}, "sites": [["Sc", "3a", 0, 0, 0], ["V", "3a", 0, 0, 0.2499], ["Mn", "3a", 0, 0, 0.6288], ["Mn", "9b", 0.1674, 0.8326, 0.4625]], "relaxed_in": "r²SCAN", "starting_structure": "a calculated one from the Alexandria database"}, "values": {"magnetic_order": "ferrimagnetic", "kind_of_order_is_decided_in_this_method": true, "net_moment_μB_per_formula_unit": 3.91, "magnetisation_T": 0.49, "site_moments_μB": {"Sc": -0.22, "V": -2.5, "Mn2": 3.29, "Mn1": -2.9}, "spin_polarisation_at_fermi_level_percent": 40, "list_of_orders": [{"order": "the ground state's order (spins opposed in half of the Mn–Mn pairs at 2.54 Å and 3/4 of the Mn–V pairs at 2.98 Å)", "energy_meV_per_magnetic_atom": -12.9}, {"order": "Mn opposed to V (spins opposed in none of the Mn–Mn pairs at 2.54 Å and all of the Mn–V pairs at 2.98 Å)", "energy_meV_per_magnetic_atom": 0}, {"order": "spins opposed in 1/3 of the Mn–Mn pairs at 2.54 Å and 2/3 of the Mn–V pairs at 2.98 Å", "energy_meV_per_magnetic_atom": 32}]}, "ground_state": {"method": "r²SCAN", "program": "dft", "energy_above_hull_meV_per_atom": 119}, "notes_on_the_results": {"notes": ["By their coarse meshes of k-points, the list's energies can be several meV off.", "The crystal's relaxation began in space group F-43m with 6 atoms in the primitive cell, and didn't keep that symmetry.", "Spins are opposed in all of the Mn1–Mn2 pairs at 2.48 Å and in none of the Mn2–Mn2 pairs at 2.59 Å.", "This is the lowest state found from 25 collinear starts. The list's distances and energies, per V or Mn atom, are from rougher runs with fewer k-points, on one structure from earlier in the search, far from the final one. With the two compared states relaxed and with the full k-points, this state lies 139 meV per V or Mn atom below the state that parallel spins led to. Some spins of a parallel start turned over by themselves, so there is no relaxed parallel state to compare with. The list leaves out further states, from +43 up.", "This order ends lower than in the list, after a relaxation that strains the crystal by up to 4.8%."]}}